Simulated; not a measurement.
{"formula": "Cs3Sb2I9", "space_group": "P-3m1", "property": "the gap and the moments in a hybrid functional", "method": {"name": "a hybrid functional, starting from the crystal as relaxed in r²SCAN+rVV10", "program": "dft", "settings": {"hybrid": "B3LYP"}, "run_in": "B3LYP", "as_run": ["The DFT code calculated the crystal as relaxed in r²SCAN+rVV10, with no atom moved, in B3LYP, which has 20% exact exchange at every range, with parameters fitted to molecules."], "in_general": "Bands and any moments are made self-consistent in the hybrid from the ground state's magnetic order, with atoms held and without spin–orbit coupling. The less a crystal screens, the more exact exchange it needs. In our tests against 125 nonmagnetic solids' measured gaps, HSE06 was mostly nearer where PBE0 gave under 5 eV, which averaged 0.5 too wide. PBE0 was nearer above. Beyond 6.5 eV both fell short. The DFT code gives the levels and the moments, and our own scripts find the band edges among them.", "caveats": ["Spin–orbit coupling, which is left out, may narrow this gap. In our tests on 207 iodides, pooled over methods from PBE and r²SCAN to hybrids and G₀W₀, it took 0.2 eV off the gap in the median, and up to 0.5."]}, "notes": ["The DFT code calculated the crystal as relaxed in r²SCAN+rVV10, with no atom moved, in B3LYP, which has 20% exact exchange at every range, with parameters fitted to molecules."], "structure": {"cell": {"a": 8.39, "c": 10.364}, "sites": [["Cs", "1a", 0, 0, 0], ["Cs", "2d", "1/3", "2/3", 0.3294], ["Sb", "2d", "1/3", "2/3", 0.8105], ["I", "3e", 0.5, 0, 0], ["I", "6i", 0.1656, 0.8344, 0.6614]], "relaxed_in": "r²SCAN+rVV10", "starting_structure": "a measured one from the Crystallography Open Database"}, "values": {"band_gap_by_B3LYP_in_eV": 2.28}, "notes_on_the_results": {"notes": ["Band gap (B3LYP): 2.28 eV, indirect, from a point near k = (0.13, 0.07, 0) to Γ. At their nearest, the two edges' k-points lie 0.15 Å⁻¹ apart. The least direct gap is 2.31 eV, at Γ. Spin–orbit coupling, which is left out, may narrow this gap. In our tests on 207 iodides, pooled over methods from PBE and r²SCAN to hybrids and G₀W₀, it took 0.2 eV off the gap in the median, and up to 0.5. r²SCAN+rVV10's own gap is 1.53 eV, and its least direct gap is 1.57 eV. Here k is in the reciprocal axes of the conventional cell."]}, "run_times": {"this_calculation": ["B3LYP single point with band energies (14 atoms, 18 k-points, bands at 3 k-points): 50 s on 16 vCPUs (Intel Xeon)."]}}